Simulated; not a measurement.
{"formula": "SrTi2O5", "space_group": "C2", "property": "Seebeck coefficient against doping and temperature", "of": {"carriers": "electrons"}, "method": {"name": "Boltzmann equation at a constant relaxation time, on r²SCAN's bands with spin–orbit coupling", "program": "The DFT code and BoltzTraP2 26.3.1", "known_error": "In our only tests with gaps over 1 eV in r²SCAN, on three oxides and TiCoSb, whose gaps reach 2.2 eV, it fell short of all 14 measured coefficients, typically by a third. Our checks add no k-points between the lines that a note describes, so a value can occasionally be off by several times what they show, above all where many bands cross near an edge, as in a supercell."}, "notes": ["Each mass is that of one parabolic band with as many electrons and the same conductivity or Seebeck coefficient.", "The values without an axis are for grains of all orientations side by side. In so low a symmetry the axes are the conductivity's principal ones, which are found anew at each doping and temperature.", "While one sign of carrier conducts, the coefficient depends on how the relaxation time changes with energy, and not on its length. The second set of values has scattering in proportion to the density of states, which in doped crystals missed measurements by more, nearly always falling short, and sometimes had the wrong sign.", "The highest power factor is sought among the dopings of 10¹⁷ to 10²¹ per cm³ that give the coefficient the carriers' own sign, and leave the Fermi level within 0.5 eV of the gap.", "Doping only moves the Fermi level in the static crystal's bands, which is crude at 10²¹ per cm³. Phonon drag and polarons are left out, and whether the crystal can be so doped or so heated isn't calculated.", "The remaining notes are on the crystal's structure and ground state.", "The gap in r²SCAN is typically 20 to 30% too narrow, by our tests."], "values": {"net_doping_per_cm3": [1e+18, 1e+19, 1e+20, 1e+21], "seebeck_coefficient_microvolt_per_K": {"300 K": [-517, -320, -142, -38], "600 K": [-609, -411, -220, -74], "900 K": [-663, -465, -271, -105]}, "seebeck_coefficient_with_scattering_by_density_of_states_microvolt_per_K": {"300 K": [-465, -269, -97, -1], "600 K": [-552, -355, -166, -29], "900 K": [-604, -406, -213, -55]}, "seebeck_coefficient_by_axis_microvolt_per_K": {"best conducting": {"300 K": [-520, -324, -147, -46], "600 K": [-618, -421, -231, -86], "900 K": [-677, -479, -285, -118]}, "second": {"300 K": [-518, -321, -143, -26], "600 K": [-606, -408, -216, -55], "900 K": [-652, -454, -259, -82]}, "third": {"300 K": [-502, -305, -120, -4], "600 K": [-567, -369, -172, -8], "900 K": [-605, -407, -209, -37]}}, "conductivity_over_relaxation_time_1e18_per_ohm_m_s": {"300 K": [0.025, 0.25, 2.4, 17], "600 K": [0.022, 0.22, 2.1, 16], "900 K": [0.02, 0.19, 1.9, 15]}, "conductivity_over_relaxation_time_by_axis_1e18_per_ohm_m_s": {"best conducting": {"300 K": [0.042, 0.42, 4.1, 34], "600 K": [0.039, 0.39, 3.8, 33], "900 K": [0.036, 0.36, 3.6, 31]}, "second": {"300 K": [0.023, 0.23, 2.2, 15], "600 K": [0.02, 0.2, 1.9, 13], "900 K": [0.017, 0.17, 1.6, 12]}, "third": {"300 K": [0.011, 0.11, 0.95, 2.3], "600 K": [0.0077, 0.076, 0.67, 2.2], "900 K": [0.0053, 0.052, 0.47, 2.0]}}, "fermi_level_above_the_conduction_band_bottom_eV": {"300 K": [-0.09, -0.03, 0.05, 0.25], "600 K": [-0.24, -0.12, 0.01, 0.24], "900 K": [-0.41, -0.23, -0.05, 0.22]}, "conductivity_mass_in_electron_masses": {"300 K": [1.1, 1.1, 1.2, 1.7], "600 K": [1.3, 1.3, 1.3, 1.7], "900 K": [1.4, 1.4, 1.5, 1.9]}, "seebeck_mass_in_electron_masses": {"300 K": [1.2, 1.2, 1.2, 1.3], "600 K": [1.2, 1.2, 1.2, 1.3], "900 K": [1.2, 1.2, 1.2, 1.3]}, "highest_power_factor_over_relaxation_time_1e10_W_per_m_K2_s": {"300 K": 4.9, "600 K": 12, "900 K": 19}, "doping_at_that_power_factor_per_cm3": {"300 K": 1e+20, "600 K": 3e+20, "900 K": 4e+20}, "seebeck_coefficient_at_that_power_factor_microvolt_per_K": {"300 K": -139, "600 K": -152, "900 K": -156}, "gap_of_these_bands_eV": 2.45}, "structure": {"cell": {"a": 16.694, "b": 3.867, "c": 9.293, "beta": 102.14}, "sites": [["Sr", "2a", 0, 0, 0], ["Sr", "4c", 0.1409, 0.0014, 0.5013], ["Ti", "4c", 0.0384, 0.5237, 0.7088], ["Ti", "4c", 0.162, 0.4955, 0.1957], ["Ti", "4c", 0.2068, 0.4926, 0.8715], ["O", "2b", 0, 0.4898, 0.5], ["O", "4c", 0.0356, 0.9899, 0.7093], ["O", "4c", 0.0512, 0.4913, 0.1911], ["O", "4c", 0.1095, 0.4956, 0.9291], ["O", "4c", 0.154, 0.4966, 0.6804], ["O", "4c", 0.1725, 0.9949, 0.1638], ["O", "4c", 0.202, 0.498, 0.3851], ["O", "4c", 0.2356, 0.9942, 0.8964]], "relaxed_in": "r²SCAN", "starting_structure": "a guess, made by putting other elements into another crystal's structure, and relaxing or resizing it with learned potentials"}, "ground_state": {"method": "r²SCAN", "program": "dft", "energy_above_hull_meV_per_atom": 11, "magnetic_order": "none"}, "notes_on_the_results": {"notes": ["The bands have a gap of 2.45 eV, against a gap of 2.45 eV without spin–orbit coupling.", "Within 0.3 eV of their bottom, the conduction bands have minima at the zone-boundary point k = (1, 0, −0.5) (one valley) and at the zone-boundary point k = (1, 0, 0) (one valley, 0.23 eV higher). Here k is in the reciprocal axes of the conventional cell. Valleys with a barrier of under 15 meV between them count as one. Where two bands cross, the interpolation can make the crossing look like a valley.", "The sums count the calculated bands' states within 1.2 eV of the band edges, with BoltzTraP2's limit on the Fermi function's argument (fd._FD_XMAX) set to 60. For the second set, our script finds the mean squared velocity at each energy in bins of 0.005 meV, on up to eight randomly shifted k-meshes.", "BoltzTraP2 interpolated the bands from 279 k-points that symmetry leaves distinct, and misses further points near the edges by about 1 meV. The crystal's lattice planes lie up to 9.1 Å apart, so each k-point near a band edge was put on a line of 12 across the zone, at right angles to those planes. As a check, the sums were repeated with lines of half as many, and with a Fourier series that is smoother from one line to the next, each time with other random shifts. That changes the given tables of Seebeck coefficients and conductivities by 1% or less, with a coefficient's size taken as at least 86 μV/K and at most 500."]}, "run_times": {"this_property": ["r²SCAN+SOC single point with band energies, 2 runs (24 atoms, 36 k-points): 30 s (bands at 43 k-points) and 96 s (bands at 95 k-points) on 16 vCPUs (AMD EPYC).", "r²SCAN+SOC single point with band energies (24 atoms, 36 k-points, bands at 187 k-points): 6.3 min on 16 vCPUs (Intel Xeon).", "BoltzTraP2, band interpolation and Boltzmann transport, 3 runs (24 atoms, 30 bands): from 26 s to 34 s (both of those: 279 irreducible k-points) on 4 vCPUs (AMD EPYC), summing to 87 s.", "BoltzTraP2, band interpolation and search for valleys (24 atoms, 30 bands, 98 irreducible k-points): 2 s on 4 vCPUs (AMD EPYC).", "Together these used 2.3 vCPU-hours."]}}